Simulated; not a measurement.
{"title": "The residual resistivity of CuAl2 (θ phase) with Co on sites of Cu, 2.9 for each 100 of all its sites, which is 9% of its Cu sites", "composition, at.%": {"Cu": 30.5, "Al": 66.7, "Co": 2.9}, "the perfect crystal": "CuAl2 (θ phase), I4/mcm (140)", "series": ["The residual resistivity of CuAl2 (θ phase) with Co on sites of Cu", "The residual resistivity of CuAl2 (θ phase) with defects, about 3 for each 100 of all the crystal's sites", "The residual resistivity of aluminides with Co on sites of the other element, about 3 for each 100 of all the crystal's sites"], "method": "The Kubo–Greenwood formula, summed by our own script on the levels and velocities of plane-wave PAW DFT in VASP 6.6.1, in r²SCAN, PBEsol and LDA, all on structures that PBEsol relaxed at 400 eV on 2×2×2 k-points. Each method has one self-consistent run on each cell, on 8 other inequivalent k-points, at 400 eV, with a Gaussian smearing of 0.1 eV and the PBE PAW datasets Al, Co and Cu. These cells have no spin, since PBEsol, begun with parallel moments, had kept none over 0.15 μB by the end of its relaxation, though its iterations can lose weak ones. A periodic cell conducts perfectly by itself, so each one's conductivity, as a mean over directions, was summed with an added scattering rate η of 0.1 to 0.5 eV (a Lorentzian's half width), and fitted to 1/(ρ + aη) + cη. The result is the cells' mean ρ, and the extrapolation is our own. The atoms are at rest, so it leaves out phonons, as well as grain boundaries, surfaces, spin–orbit coupling and localisation beyond the cell.", "structures found by": "Three supercells of different shapes each had 70 Cu and 140 Al sites. In each, 6 random Cu atoms were replaced by Co. Each cell was shaken and relaxed on the learned potential PET-MAD, and PBEsol then relaxed its atoms and its cell. The disorder is frozen in, and wasn't annealed. We didn't calculate whether the crystal would hold so much, or would hold it in this form, so a real film may instead have other defects, clusters or a second phase.", "our tests": "We compared about 680 of our results with about 3 defects for each 100 sites, in PBEsol, with the dilute limit by another method and program, which they needn't match exactly. In hosts with ample carriers, about 530 defects with no spin gave a median of 0.99 times that limit, with four fifths between 0.78 and 1.22 times, and all between 0.3 and 2.5. Another 70 weak scatterers, whose limit is under 5 µΩ·cm, gave 0.8 to 2.3 times, and 34 that were run with spin 0.2 to 1.9. In semimetals and other hosts with few carriers, 46 gave 0.1 to 3.3 times. That leaves out the cases that we call unresolved and ten whose guests lay in another place, and no larger amount was compared. The functionals share these errors, so their spread is no bound on them.", "lab check": "This method narrowly passed its lab check on crystals. r²SCAN (or PBEsol, for three with moments) was off by a factor of 1.32 on average, where our limit for passing is 1.35, against the measured residual resistivities of 21 crystals with 2 to 26% of vacancies or solutes. It gave 0.6 to 1.3 times the measured value, but 3.5 times for one nitride whose perfect crystal is unstable. It put in the right order all ten pairs that differ only in amount, and whose measured values differ by over 20%. None had interstitials or exchanged atoms, and none was of NiAl, TiN, Ru, Mo, Rh or Ir.", "doubts": ["Some of these results are doubtful; see the notes after them."], "results": {"PBEsol": {"the same for the perfect crystal, which should give zero, µΩ·cm": 0.7, "states at the Fermi level, per eV and atom": 0.37, "the perfect crystal's states there": 0.31}}, "the methods' range, as % of their mean": 9, "the resistivity over the number of defects for each 100 of all the sites, µΩ·cm": {"PBEsol": 2.7}, "each element's rough share of the states at the Fermi level within the atoms' spheres, in r²SCAN, %": {"Cu": 44, "Al": 39, "Co": 17}, "the relaxed cells, in PBEsol": {"density, g/cm³": 4.51, "the perfect crystal's density, g/cm³": 4.49, "swelling over the perfect crystal with as many sites, % by volume (unsure by 0.5 points or more)": -0.8, "the largest principal strain of any cell against the perfect crystal, at equal volumes, % (unsure by up to 2 points)": 0.6, "rms move of the atoms from their sites, Å": 0.05, "shortest and typical distance from an atom of the first element to the nearest of the second, Å": {"Co–Co": [2.49, 4.67], "Co–Cu": [2.41, 2.43], "Co–Al": [2.44, 2.46], "Cu–Cu": [2.36, 2.39], "Cu–Al": [2.5, 2.54], "Al–Al": [2.68, 2.71]}}, "the first cell": {"vectors, Å": [[-11.985, -5.968, 4.746], [-6.018, 11.953, -4.791], [-3.039, -9.002, -12.032]], "atoms, Å": [["Al", -17.07, -2.05, -9.67], ["Al", -16.04, -6.91, -7.33], ["Al", -16.04, -5.1, -9.64], ["Al", -17.1, -4.03, -7.33], ["Al", -14.14, 0.98, -12.08], ["Al", -12.94, -4.03, -9.63], ["Al", -13.0, -2.08, -12.04], ["Al", -14.09, -0.99, -9.66], ["Al", -5.07, -8.06, -9.61], ["Al", -10.0, -0.98, -12.03], ["Al", -10.01, 0.91, -14.41], ["Al", -11.08, 2.02, -12.02], ["Al", -13.99, -5.09, -7.31], ["Al", -12.98, -9.92, -4.89], ["Al", -12.96, -7.98, -7.31], ["Al", -14.06, -6.93, -4.87], ["Al", -11.08, -2.06, -9.65], ["Al", -10.01, -6.98, -7.33], ["Al", -10.04, -5.07, -9.62], ["Al", -11.09, -4.03, -7.3], ["Al", -8.03, 0.88, -12.07], ["Al", -6.99, -3.97, -9.63], ["Al", -6.97, -2.02, -12.09], ["Al", -8.02, -0.95, -9.57], ["Al", -8.07, -5.05, -7.23], ["Al", -13.0, 2.02, -9.63], ["Al", -7.05, -8.08, -7.28], ["Al", -8.05, -6.94, -4.83], ["Al", -5.11, -2.01, -9.57], ["Al", -9.98, 5.0, -12.01], ["Al", -3.99, -5.04, -9.63], ["Al", -5.07, -3.96, -7.22], ["Al", -11.06, -8.03, -4.82], ["Al", -15.98, -0.99, -7.27], ["Al", -15.99, 0.93, -9.64], ["Al", -17.08, 2.04, -7.23], ["Al", -14.09, 0.93, -7.22], ["Al", -12.98, -3.95, -4.88], ["Al", -12.98, -2.07, -7.25], ["Al", -14.08, -0.98, -4.87], ["Al", -11.07, 3.91, -9.63], ["Al", -9.99, -0.96, -7.24], ["Al", -10.0, 0.91, -9.64], ["Al", -11.07, 2.02, -7.23], ["Al", -2.08, -5.04, -7.22], ["Al", -6.96, 1.95, -9.56], ["Al", -18.97, -2.05, -7.26], ["Al", -8.08, 5.0, -9.62], ["Al", -11.06, -2.06, -4.84], ["Al", -9.96, -6.93, -2.44], ["Al", -9.96, -5.03, -4.85], ["Al", -11.05, -3.93, -2.45], ["Al", -8.01, 0.89, -7.24], ["Al", -6.96, -3.95, -4.86], ["Al", -6.95, -2.0, -7.25], ["Al", -8.06, -0.97, -4.81], ["Al", -17.07, -2.06, -4.88], ["Al", -4.04, -0.94, -7.25], ["Al", -16.03, -5.08, -4.82], ["Al", -5.1, 1.95, -7.26], ["Al", -5.05, -2.05, -4.8], ["Al", -9.96, 5.01, -7.23], ["Al", -3.96, -5.04, -4.84], ["Al", -5.04, -3.94, -2.43], ["Al", -14.05, -5.03, -2.49], ["Al", -18.97, 2.03, -4.86], ["Al", -12.98, -8.01, -2.47], ["Al", -13.99, -6.89, -0.01], ["Al", -11.09, -7.95, -0.01], ["Al", -15.97, -0.97, -2.47], ["Al", -15.98, 0.94, -4.85], ["Al", -17.07, 2.03, -2.45], ["Al", -8.05, -5.03, -2.44], ["Al", -12.98, 2.03, -4.84], ["Al", -12.98, 3.92, -7.22], ["Al", -14.07, 5.04, -4.84], ["Al", -14.07, 0.95, -2.44], ["Al", -12.99, -3.95, 0.03], ["Al", -12.98, -2.05, -2.46], ["Al", -14.08, -1.02, -0.01], ["Al", -11.06, 3.93, -4.84], ["Al", -9.98, -0.96, -2.42], ["Al", -9.97, 0.93, -4.84], ["Al", -11.07, 2.03, -2.43], ["Al", -8.06, 6.92, -7.2], ["Al", -6.97, 2.04, -4.81], ["Al", -6.97, 3.92, -7.21], ["Al", -8.06, 5.02, -4.82], ["Al", -11.05, -2.04, -0.03], ["Al", -16.03, 5.07, -2.48], ["Al", -10.03, -5.04, 0.0], ["Al", -11.07, -3.98, 2.32], ["Al", -8.06, 0.93, -2.43], ["Al", -6.95, -3.93, -0.03], ["Al", -6.96, -2.05, -2.42], ["Al", -8.05, -0.95, -0.04], ["Al", -4.99, 3.9, -4.76], ["Al", -3.95, -0.95, -2.41], ["Al", -3.94, 1.0, -4.75], ["Al", -4.99, 2.07, -2.44], ["Al", -2.02, 0.98, -2.47], ["Al", -6.97, 8.01, -4.8], ["Al", -0.93, -1.97, -2.44], ["Al", -2.05, -0.95, 0.02], ["Al", -14.04, 6.93, -2.42], ["Al", -12.96, 2.04, -0.06], ["Al", -12.97, 3.94, -2.45], ["Al", -17.09, -3.96, -12.09], ["Al", -5.03, -2.03, -0.04], ["Al", -9.96, 5.03, -2.43], ["Al", -9.96, 6.93, -4.82], ["Al", -11.07, 8.02, -2.42], ["Al", -14.08, -5.07, -12.07], ["Al", -13.01, -9.95, -9.67], ["Al", -9.97, 0.95, -0.04], ["Al", -14.0, -6.93, -9.63], ["Al", -8.04, 6.93, -2.4], ["Al", -6.94, 2.05, -0.07], ["Al", -6.97, 3.93, -2.42], ["Al", -11.07, -3.97, -12.06], ["Al", -17.05, 3.95, -0.05], ["Al", -3.92, 4.97, -2.43], ["Al", -15.95, 0.95, -0.08], ["Al", -8.03, -0.95, -14.4], ["Al", -11.05, -8.02, -9.58], ["Al", -15.99, -0.99, -12.05], ["Al", -9.97, -10.96, -9.62], ["Al", -11.02, -9.91, -7.3], ["Al", -8.07, -5.04, -12.01], ["Al", -7.06, -9.91, -9.62], ["Al", -3.96, 0.95, 0.0], ["Al", -8.11, -7.01, -9.6], ["Al", -17.12, -7.98, -9.65], ["Al", -3.99, -6.95, -11.98], ["Al", -13.01, -2.05, 2.32], ["Al", -5.09, -3.98, -12.0], ["Al", -14.07, -11.01, -7.27], ["Al", -18.95, -4.01, -9.64], ["Al", -19.0, -2.06, -12.04], ["Al", -20.08, -0.96, -9.66], ["Co", -18.03, -6.0, -8.48], ["Co", -12.02, -6.01, -8.47], ["Co", -6.03, -0.03, -8.41], ["Co", -3.01, 2.99, -3.6], ["Co", -12.0, -5.96, 1.15], ["Co", -9.03, -9.0, -8.45], ["Cu", -6.04, -0.03, -10.82], ["Cu", -15.03, -3.06, -10.85], ["Cu", -15.02, -3.02, -8.47], ["Cu", -12.06, -0.03, -13.24], ["Cu", -12.07, -0.02, -10.85], ["Cu", -15.04, -8.93, -6.09], ["Cu", -15.01, -8.98, -3.68], ["Cu", -11.99, -6.01, -6.04], ["Cu", -9.01, -3.0, -10.83], ["Cu", -9.03, -3.01, -8.44], ["Cu", -9.04, -8.96, -6.03], ["Cu", -15.03, 2.97, -8.43], ["Cu", -6.02, -6.01, -8.43], ["Cu", -6.02, -6.02, -6.04], ["Cu", -18.03, -0.01, -8.46], ["Cu", -18.02, -0.02, -6.06], ["Cu", -15.05, -3.07, -6.08], ["Cu", -15.02, -3.0, -3.67], ["Cu", -12.05, -0.02, -8.44], ["Cu", -12.03, -0.03, -6.04], ["Cu", -9.0, 2.92, -10.81], ["Cu", -9.03, 2.96, -8.42], ["Cu", -12.0, -5.98, -3.66], ["Cu", -12.02, -5.95, -1.27], ["Cu", -9.02, -3.0, -6.06], ["Cu", -9.01, -3.0, -3.64], ["Cu", -6.0, -0.01, -5.98], ["Cu", -6.0, -5.99, -3.64], ["Cu", -12.01, 5.97, -6.03], ["Cu", -3.02, -2.96, -6.02], ["Cu", -3.0, -3.0, -3.62], ["Cu", -6.04, 5.96, -8.4], ["Cu", -6.0, 5.94, -5.99], ["Cu", -15.05, 3.0, -6.03], ["Cu", -15.02, 2.99, -3.64], ["Cu", -15.01, -3.02, -1.29], ["Cu", -12.02, -0.01, -3.64], ["Cu", -12.05, -0.02, -1.23], ["Cu", -9.01, 2.95, -6.03], ["Cu", -9.02, 2.98, -3.63], ["Cu", -12.01, -5.94, 3.58], ["Cu", -9.01, -3.02, -1.22], ["Cu", -8.97, -2.97, 1.18], ["Cu", -6.02, -0.01, -3.61], ["Cu", -5.99, 0.01, -1.23], ["Cu", -8.99, 8.98, -6.01], ["Cu", -9.02, 8.98, -3.59], ["Cu", -15.03, 3.02, -1.26], ["Cu", -18.03, -6.0, -10.91], ["Cu", -12.01, 5.98, -3.63], ["Cu", -12.0, 5.97, -1.23], ["Cu", -12.01, 0.05, 1.18], ["Cu", -15.05, -9.01, -8.48], ["Cu", -9.01, 2.98, -1.23], ["Cu", -12.01, -6.03, -10.88], ["Cu", -6.0, 5.99, -3.59], ["Cu", -9.02, -3.04, -13.25], ["Cu", -12.05, -12.0, -8.48], ["Cu", -12.01, -11.95, -6.08], ["Cu", -9.07, -8.98, -10.87], ["Cu", -2.99, 2.96, -1.17], ["Cu", -6.05, -6.02, -10.81], ["Cu", -9.04, 2.94, -15.6], ["Cu", -9.03, 2.96, -13.21]]}, "notes_on_the_results": {"doubts": ["The perfect crystal should give zero, but gives 0.77 µΩ·cm in r²SCAN and 0.72 µΩ·cm in PBEsol, as the fit can take low transitions between a crystal's own bands for scattering. This value may be too high by about as much."]}, "run_times": ["relaxations with the learned potential PET-MAD, and not DFT, 4 runs (210 atoms): 24 to 43 s each on 4 vCPUs (AMD EPYC, Intel Xeon).", "PBEsol test for moments, in VASP, 3 runs (210 atoms): 1,481 to 3,082 s each on 32 vCPUs (AMD EPYC).", "PBEsol relaxation, in VASP, 4 runs (210 atoms): 405 to 2,925 s each on 32 vCPUs (AMD EPYC, Intel Xeon).", "r²SCAN single point with optical matrix elements, in VASP, 6 runs (210 atoms): 1,344 to 5,029 s each on 32 vCPUs (AMD EPYC, Intel Xeon).", "PBEsol single point with optical matrix elements, in VASP, 6 runs (210 atoms): 1,406 to 3,402 s each on 32 vCPUs (AMD EPYC, Intel Xeon).", "LDA single point with optical matrix elements, in VASP, 6 runs (210 atoms): 1,351 to 2,822 s each on 32 vCPUs (AMD EPYC, Intel Xeon)."]}